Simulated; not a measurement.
{"formula": "CsCeS3", "space_group": "C2/m", "property": "band gap", "method": {"name": "HSE06, without phonons or spin–orbit coupling, but for the values that name the coupling", "program": "dft", "known_error": "In our three tests on gaps that end in an empty f level, HSE06 without spin–orbit coupling lay 0 to 1.1 eV above the measured optical gap."}, "notes": ["HSE06's band edges were sought on its k-mesh, at points where the ground state's bands lie at or near their edges, and where its own levels pointed to a narrower gap. So a place that symmetry doesn't fix is usually taken from those bands, and is only rough.", "Coordinates of k are in the reciprocal axes of the conventional cell.", "The remaining notes are on the crystal's structure and ground state.", "r²SCAN leaves the 4f electron of trivalent Ce at the Fermi level, which can make an insulator a metal. A partly filled 4f shell has several states in r²SCAN, and a calculation can end in one that is up to 0.1 eV per atom above the lowest."], "caution": "The crystal's structure or ground state is in some doubt; see the notes after the results.", "structure": {"cell": {"a": 17.676, "b": 4.151, "c": 9.886, "beta": 124.04}, "sites": [["Cs", "4i", 0.0973, 0, 0.2551], ["Ce", "4i", 0.3278, 0, 0.2232], ["S", "4i", 0.1504, 0, 0.9414], ["S", "4i", 0.2263, 0, 0.6758], ["S", "4i", 0.4809, 0, 0.5805]], "relaxed_in": "r²SCAN+rVV10", "starting_structure": "a calculated one from the Alexandria database"}, "values": {"band_gap_eV": 1.3, "gap_type": "indirect", "valence_top_at": "zone-boundary point k = (1, 0, 0)", "conduction_bottom_at": "near k = (0.67, 0.44, −0.67)", "least_direct_gap_eV": 1.36, "least_direct_gap_at": "zone-boundary point k = (1, 0, 0)", "band_gap_with_spin_orbit_eV": 1.2}, "ground_state": {"method": "r²SCAN+rVV10", "program": "dft", "energy_above_hull_meV_per_atom": 84, "band_gap_eV": 0.58, "magnetic_order": "none"}, "notes_on_the_results": {"notes": ["The gap with spin–orbit coupling is HSE06's, less the 0.10 eV that the coupling takes from the gap in r²SCAN on this structure.", "The remaining notes are on the crystal's structure and ground state.", "Its Ce comes out tetravalent, with no moment, which is doubtful in a compound without N, O, F or Cl: in our tests Ce was trivalent in all 30 such compounds that had a gap and a measured structure, though most of their formulas ask for that. So the real crystal, if it exists, may have moments on Ce, and then a narrower gap or none, whatever the method's usual error."]}, "run_times": {"this_property": ["HSE06 single point with band energies (10 atoms, 81 k-points, bands at 8 k-points): 5.0 min on 16 vCPUs (Intel Xeon).", "r²SCAN single point, 2 runs (10 atoms): 7 s (40 k-points) and 12 s (135 k-points) on 4 vCPUs (Intel Xeon).", "r²SCAN single point with band energies, 2 runs (10 atoms, 96 k-points): 8 s (bands at 149 k-points) and 8 s (bands at 46 k-points) on 16 vCPUs (Intel Xeon).", "r²SCAN+SOC single point with band energies (10 atoms, 60 k-points, with a search for the band edges over many further k-points): 24 s on 16 vCPUs (Intel Xeon).", "Together these used 91 vCPU-minutes.", "Of these, the runs added for a study of the band edges with spin–orbit coupling (methods run: r²SCAN, r²SCAN+SOC) used 12 vCPU-minutes.", "A calculation may also rest on runs that weren't added for it."]}}